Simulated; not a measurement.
{"formula": "Na2CaNpO4", "space_group": "P2/m", "property": "relaxed structure and formation energy", "method": {"name": "r²SCAN", "program": "dft", "known_error": "On compounds of Pa to Cm in our tests, with or without rVV10, it missed over 50 measured formation enthalpies by 0.07 to 0.08 eV per atom and 147 volumes by 2.2% on average."}, "notes": ["A learned potential took the relaxation's first steps, and DFT finished it. No distortion of lower symmetry was looked for, except any that an order of spins or orbitals brings, so the crystal may be unstable against one.", "The values with spin–orbit coupling rest on a further run, with no atom moved and the spins started along c. All the others leave it out. With Pa to Cm we haven't tested the coupling's effect on the formation energy against measurement, and it can differ much between functionals and between programs.", "The hull is built from a list of measured and predicted phases of these elements, in the same method. Most of those were relaxed by a learned potential and then loosely by DFT, which in a few left the potential's cell as it was.", "In our tests the cohesive energies of Th to Cm missed by up to 1 eV per atom.", "A label such as Na1 counts that element's sites, in the structure's order.", "The formation energy is relative to bcc Na, fcc Ca, α-Np and O₂ molecules.", "Our list of phases has no other structure of this formula, so none was compared.", "A partly filled 5f shell has several states in r²SCAN, and a calculation can end in one that is up to 0.1 eV per atom above the lowest, with another gap and another ranking of the magnetic orders.", "The moments on neptunium are the spins alone, without the orbital moment, which opposes the spin and is usually as large or larger. The real moments on neptunium, and their order, may be quite different, or they may vanish.", "Neptunium has no stable isotope, so this crystal is radioactive.", "r²SCAN can choose the wrong magnetic order, or give one to a crystal that really has none."], "caution": "Some of these results are doubtful; see the notes after them.", "structure": {"cell": {"a": 5.814, "b": 3.48, "c": 5.921, "beta": 109.17}, "sites": [["Na", "1a", 0, 0, 0], ["Na", "1f", 0, 0.5, 0.5], ["Ca", "1e", 0.5, 0.5, 0], ["Np", "1g", 0.5, 0, 0.5], ["O", "2m", 0.2874, 0, 0.7434], ["O", "2n", 0.2807, 0.5, 0.2723]], "relaxed_in": "r²SCAN", "before_relaxation": {"source": "a calculated one from the Alexandria database", "space_group": "P2/m", "cell": {"a": 5.908, "b": 3.471, "c": 5.952, "beta": 109.21}, "sites": [["Na", "1a", 0, 0, 0], ["Na", "1f", 0, 0.5, 0.5], ["Ca", "1e", 0.5, 0.5, 0], ["Np", "1g", 0.5, 0, 0.5], ["O", "2m", 0.2913, 0, 0.7384], ["O", "2n", 0.2814, 0.5, 0.2717]]}}, "values": {"formation_energy_eV_per_atom": -2.795, "energy_above_hull_meV_per_atom": null, "cohesive_energy_eV_per_atom": 5.29, "band_gap_eV": 1.13, "gap_is_direct": false, "least_direct_gap_eV": 1.18, "density_g_per_cm3": 5.68, "volume_Å3_per_atom": 14.14, "magnetic_order": "ferromagnetic", "kind_of_order_is_decided_in_this_method": false, "net_moment_μB_per_formula_unit": 3.0, "formation_energy_with_spin_orbit_eV_per_atom": -2.795, "band_gap_with_spin_orbit_eV": 1.14, "dimensions_of_bonding": 3, "is_polar": false, "nearest_neighbours_Å": {"Np–O": 2.18, "Ca–O": 2.36, "Na–O": 2.43}, "neighbours": {"Na1": "6 O (4 at 2.56 and 2 at 2.60 Å) [NaO₆ octahedron, angles 86 to 94°]", "Na2": "6 O (2 at 2.43 and 4 at 2.51 Å) [NaO₆ octahedron, angles 83 to 97°]", "Ca": "6 O (2 at 2.36 and 4 at 2.37 Å) [CaO₆ octahedron, angles 81 to 99°]", "Np": "6 O (2 at 2.18 and 4 at 2.31 Å) [NpO₆ octahedron, angles 82 to 98°]", "O1": "1 Np at 2.18 Å, 2 Ca at 2.37 Å and 3 Na (2 at 2.51 and 1 at 2.60 Å)", "O2": "2 Np at 2.31 Å, 1 Ca at 2.36 Å and 3 Na (1 at 2.43 and 2 at 2.56 Å)"}, "shortest_distances_of_other_pairs_Å": {"Na–Ca": 3.39, "Na–Np": 3.39, "Na–Na": 3.43, "Ca–Np": 3.43, "Ca–Ca": 3.48, "Np–Np": 3.48}, "lowest_mixture_of_other_formulas": null, "energy_above_that_mixture_meV_per_atom": null}, "notes_on_the_results": {"notes": ["A run with spin–orbit coupling can settle in several states, so it was started both afresh and from the saved density of a run without the coupling. The start from the density gives the values with the coupling, since it ended 104 meV per Np atom below the fresh start, which had a gap of 1.07 eV. The run without the coupling on the same k-mesh was started from the saved density too, since a fresh one doesn't reliably find the ground state. These starts can't rule out a still lower state. Each run that read the density was on the DFT code, and its time includes a repeat of the run that saved it.", "Through its 6 O, Na1 shares edges with 6 Na, 4 Ca and 2 Np, and corners with 6 Np. Through its 6 O, Na2 shares edges with 6 Na, 2 Ca and 4 Np, and corners with 6 Ca. Through its 6 O, Ca shares edges with 6 Na, 2 Ca and 4 Np, and corners with 6 Na. Through its 6 O, Np shares edges with 6 Na, 4 Ca and 2 Np, and corners with 6 Na.", "The magnetic order is undecided, since the states that were compared may fill their orbitals differently.", "The band gap is indirect, from the zone-boundary point k = (0.5, 0, 0) to the zone-boundary point k = (0.5, 0, −0.5). Both edges of the gap belong to the majority spin. The least direct gap within one spin lies at the zone-boundary point k = (0.5, 0, −0.5). r²SCAN puts the filled 5f levels of neptunium too high and the empty ones too low, so the real gap may be much wider than r²SCAN's, as it was by 1.5 to 2 eV in our tests of three dioxides. Here k is in the reciprocal axes of the conventional cell."]}, "run_times": {"relaxation_and_ground_state": ["The learned potential PET-OMat, first guess at the structure, which DFT may not use (8 atoms): 10 s on 4 vCPUs (Intel Xeon).", "r²SCAN single point, 14 runs: from 7 s (8 atoms, 54 k-points, light settings) to 60 s (16 atoms, 30 k-points, spin-polarised, light settings) on 4 vCPUs (Intel Xeon), summing to 7.3 min.", "r²SCAN single point, 5 runs (spin-polarised): from 34 s (8 atoms, 336 k-points) to 2.0 min (16 atoms, 192 k-points) on 16 vCPUs (Intel Xeon), summing to 6.1 min.", "r²SCAN relaxation, 4 runs (spin-polarised): from 43 s to 2.3 min (both of those: 16 atoms, 48 k-points, 4 steps) on 16 vCPUs (Intel Xeon), summing to 5.0 min.", "r²SCAN single point with band energies (8 atoms, 80 k-points, bands at 136 k-points, spin-polarised): 22 s on 16 vCPUs (Intel Xeon).", "r²SCAN single point with band energies, 4 runs (8 atoms, spin-polarised): from 26 s (54 k-points, bands at 16 k-points) to 6.4 min (144 k-points, bands at 16 k-points) on 4 vCPUs (Intel Xeon), summing to 13 min.", "r²SCAN+SOC single point with band energies, 2 runs (8 atoms, 54 k-points, bands at 16 k-points): 2.3 to 6.3 min each on 4 vCPUs (Intel Xeon).", "Together these used 5.0 vCPU-hours."]}}